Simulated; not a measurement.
{"formula": "SrMgPd2Ga", "space_group": "I-4m2", "property": "Bader charges", "method": {"name": "r²SCAN, with Bader's analysis of the density", "program": "our DFT code", "known_error": "In our tests on over 100 crystals, our DFT code's and VASP's mean charges of an element differed by 0.01 e in the median, and by about 0.3 e at most, in perchlorates, where our DFT code's match a calculation with all the electrons."}, "notes": ["A Bader charge is not an oxidation state: in a salt it's usually smaller, and in an alloy it also counts how the atoms share the space.", "Our own script averages the atoms' charges, and gives any maximum of the density on a bond between two like atoms of a non-metal or metalloid to those atoms.", "Electrons between the atoms, as in an electride, count as an atom's unless the density has a maximum there."], "structure": {"cell": {"a": 4.277, "c": 11.422}, "sites": [["Sr", "2a", 0, 0, 0], ["Mg", "2c", 0, 0.5, 0.25], ["Pd", "4e", 0, 0, 0.3804], ["Ga", "2d", 0, 0.5, 0.75]], "relaxed_in": "r²SCAN", "starting_structure": "a calculated one from the Alexandria database"}, "values": {"mean_charges_e": {"Sr": 1.39, "Mg": 1.5, "Pd": -1.43, "Ga": -0.03}, "mean_basin_volumes_Å3": {"Sr": 19.2, "Mg": 6.7, "Pd": 29.3, "Ga": 20.0}}, "ground_state": {"method": "r²SCAN", "program": "our DFT code", "energy_above_hull_meV_per_atom": 65, "magnetic_order": "none"}, "run_times": {"this_property": ["Our DFT code, r²SCAN single point with Bader charges (5 atoms, 864 k-points): 17 s on 4 vCPUs (AMD EPYC)."]}}